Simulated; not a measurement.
{"title": "the first reaction of H₂O₂ near the Si–H end group's bond of (*Si)₃SiH, on Si(111), with one H on each top Si atom", "sort": "an etchant's first reaction at a bond", "process": "chemical etching, by neutral molecules or atoms in a vacuum, with no ions, light or solvent", "equation": "the surface + H₂O₂(g) → H₂O (near the surface, with no covalent bond to it) + O (on a further Si52 and a further H70), with the surface's Si52–H70 parted", "notation": "A star marks an atom that is bound to the rest of the solid, a dot a dangling bond, and (g) one molecule or atom in the gas.", "surface": "Si(111), with one H on each top Si atom.", "molecules": ["H₂O₂, hydrogen peroxide"], "method": {"slab": "The slab was cut from the bulk crystal, with 3 bilayers and an H-capped back. The lowest bilayer and its H are held. For this record DFT relaxed all but the 27 held atoms of the slab's 72 (Si₅₄H₁₈), in a periodic cell of 11.53 by 11.53 Å at 120° (1.15 nm²) that is 25 Å high.", "dft": "Plane-wave PAW DFT, with a cutoff of 540 eV (around which the plane waves fade out), a 2×2 mesh of k-points shifted from Γ by 0.5 and 0.5 of a step, Gaussian smearing of 0.01 eV and a dipole correction. Each gas is one molecule in a box, at the same cutoff. Structures were converged on r²SCAN+rVV10's own forces, to 0.03 eV/Å unless a doubt says otherwise, by our optimiser, in which a learned potential only chooses the next point. Each energy is then a single point with a search for lower electronic states, magnetic ones included. The values in HSE06-D3(BJ), rev-vdW-DF2 and RPBE are such single points on r²SCAN+rVV10's structures, and not those methods' own minima or saddles. RPBE has no dispersion term, so can put a state that dispersion binds, as it does a large adsorbed molecule, far too high. The values on a finer k-mesh are single points on the same structures.", "search": "Paths were searched with the potential PET-MAD (PET-MAD-S 1.6, learned from r²SCAN without spin), with D3(BJ) added. From 3 choices of reacting atoms it relaxed 107 poses with the bonds half made, tried to climb from 19 of them to saddles, and drove the bonds from 10 other starts, and found 25 paths, repeats included. The choices were of these sorts: end on; side on. 8 of the lowest paths were then tried in DFT. The record gives one that runs downhill from the gas if there is one, and otherwise the lowest, preferring those without side reactions. Each saddle has a negative curvature in DFT, and was followed down on both sides. A lower path, or another reaction altogether, may exist. Any barrier between the gas and the path's start wasn't searched for in DFT. Beside those counts, a second search from 40 new starts, with another learned potential, offered DFT two further paths. The path that is given came from it. Paths that begin after some other reaction were refused.", "zero_point_terms": "They are harmonic, from the vibrations of 11 atoms at and around the reacting bonds, with all the others held.", "warnings": "The optimiser's points go through the program's interface for dynamics, which can warn of a trajectory's energy whenever the search jumps to an unrelated structure. A real change of electronic state at a given structure shows against its single point, and is then listed as a doubt."}, "known_errors": ["Where 17 saddles from the same search were set against experiments, mostly for small molecules on silicon and metals, r²SCAN+rVV10's energy from the gas was off by 0.38 eV on average (70% of their mean size), and too low in 16. Against seven measured activation energies of eliminations from silanes, halodisilanes and germanes in the gas, r²SCAN+rVV10 with zero-point terms was off by 0.18 eV on average (8%), and missed our mark on the changes between like reactions (0.28 eV off, or about 100% of their mean size). On those molecules ωB97M-V (7%) and CCSD(T) (5%) met our marks. The highest step of one atom's removal didn't predict the measured activation energies of eight whole etches of Si and SiO₂, and missed our mark. Three of those, all by halogens or their atoms, had a stage for which no path to a stable product was found, and the other five were off by 0.8 eV on average (about 80%).", "In a random 44 steps with a whole barrier, a harder search from another seed moved that by a mean 0.04 eV (3%), and lowered no highest saddle by over 0.05 eV, but in two it found only a barrier 0.3 or 0.5 eV (5 or 48%) higher. Of eight with a partial or stray path, it lowered one by 1.05 eV (75% of those barriers' mean). Of 11 with no barrier, it gave a saddle in one. ", "Energies are electronic ones, extrapolated to no smearing, with no zero-point, thermal or entropy terms and no spin–orbit coupling. They hold for this slab and coverage, and the slab's size wasn't varied for this case.", "Only this bond was searched, so the etchant may react more easily at another. "], "doubts": ["Some of these results are doubtful; see the notes after them."], "reacting_bonds": {"mechanism_searched": "A search for the cleavage of just this bond found no path from the whole etchant and surface. So this one asked only for one O–O bond's parting beside it, and the equation tells what followed.", "how_the_search_began": "side on", "bonds_to_break": ["O73–O74"], "pairs_that_the_search_drew_together": ["Si46–O73", "H64–O74"], "bonds_free_to_break_or_stay": ["Si46–H64"]}, "outcome": "One saddle was found on the path.", "values": [{"quantity": "barrier", "definition": "The energy of the saddle less that of the path's start.", "eV": {"r²SCAN+rVV10": 0.89, "HSE06-D3(BJ)": 1.23, "rev-vdW-DF2": 0.72, "RPBE": 0.74, "r²SCAN+rVV10 on a finer k-mesh": 0.89}, "agreement": "The slab's 3 methods with dispersion span 0.51 eV, or 57% of r²SCAN+rVV10's value.", "zero_point_term_to_add_eV": {"r²SCAN+rVV10": -0.13}}, {"quantity": "saddle's energy from the gas", "definition": "The energy of the saddle less that of the reactants apart. It's negative where the saddle lies below the gas's level.", "eV": {"r²SCAN+rVV10": 0.71, "HSE06-D3(BJ)": 1.06, "rev-vdW-DF2": 0.55, "RPBE": 0.83, "r²SCAN+rVV10 on a finer k-mesh": 0.71}, "agreement": "The slab's 3 methods with dispersion agree on the sign, and span 0.51 eV, or 72% of r²SCAN+rVV10's value. RPBE, without dispersion, has the same sign as r²SCAN+rVV10.", "zero_point_term_to_add_eV": {"r²SCAN+rVV10": -0.11}}, {"quantity": "reverse barrier", "definition": "The energy of the saddle less that of the path's end.", "eV": {"r²SCAN+rVV10": 5.21, "HSE06-D3(BJ)": 5.54, "rev-vdW-DF2": 4.83, "RPBE": 4.76, "r²SCAN+rVV10 on a finer k-mesh": 5.21}, "agreement": "The slab's 3 methods with dispersion span 0.71 eV, or 14% of r²SCAN+rVV10's value.", "zero_point_term_to_add_eV": {"r²SCAN+rVV10": -0.2}}, {"quantity": "largest rise", "definition": "Each method's own largest rise from one state to a later one, between the reactants and the products, among the states that it calculated. In r²SCAN+rVV10 it's from the path's start to the saddle.", "eV": {"r²SCAN+rVV10": 0.89, "HSE06-D3(BJ)": 1.23, "rev-vdW-DF2": 0.72, "RPBE": 0.83, "r²SCAN+rVV10 on a finer k-mesh": 0.89}, "agreement": "The slab's 3 methods with dispersion span 0.51 eV, or 57% of r²SCAN+rVV10's value.", "zero_point_term_to_add_eV": {"r²SCAN+rVV10": -0.13}}, {"quantity": "adsorption energy", "definition": "The energy of the path's start less that of the reactants apart. It's negative where the gas binds, before it reacts. Only places near the reacting sites were searched.", "eV": {"r²SCAN+rVV10": -0.18, "HSE06-D3(BJ)": -0.17, "rev-vdW-DF2": -0.17, "RPBE": 0.1, "r²SCAN+rVV10 on a finer k-mesh": -0.18}, "agreement": "The slab's 3 methods with dispersion agree on the sign, and span 0.01 eV, or 6% of r²SCAN+rVV10's value. RPBE, without dispersion, has the opposite sign to r²SCAN+rVV10.", "zero_point_term_to_add_eV": {"r²SCAN+rVV10": 0.03}}, {"quantity": "reaction energy", "definition": "The energy of the path's end less that of the reactants apart. It's negative where the step releases energy. The product is the minimum in which this path ends, and may not be the lowest.", "eV": {"r²SCAN+rVV10": -4.5, "HSE06-D3(BJ)": -4.47, "rev-vdW-DF2": -4.28, "RPBE": -3.93, "r²SCAN+rVV10 on a finer k-mesh": -4.5}, "agreement": "The slab's 3 methods with dispersion agree on the sign, and span 0.22 eV, or 5% of r²SCAN+rVV10's value. RPBE, without dispersion, has the same sign as r²SCAN+rVV10.", "zero_point_term_to_add_eV": {"r²SCAN+rVV10": 0.09}}], "rate_constants": {"about": "log₁₀ of rates in s⁻¹ over one saddle at one site, by harmonic transition-state theory. Each takes its method's energies, and r²SCAN+rVV10's quantum vibrations of the atoms that the zero-point terms cover, with those under 50 cm⁻¹ raised to that. The spread is that of the methods with dispersion. It isn't the whole error, since tunnelling, other paths, anharmonic motion and the other atoms' entropy are left out. None is given where a barrier is too low for the theory, or from a molecule that the method binds by under 3kT. They haven't been checked against measurements, and aren't rates of growth or etching.", "tables": [{"of": "From the gas over the saddle. It's for a free site and an ideal gas at 1 Torr, and holds while adsorbed molecules mostly desorb again. None is given where they would mostly fill the site.", "rates": [{"celsius": 25, "log10_per_second": {"r²SCAN+rVV10": -7.6, "HSE06-D3(BJ)": -13.6, "rev-vdW-DF2": -5.0, "RPBE": -9.7}, "spread_in_decades": 8.6}, {"celsius": 250, "log10_per_second": {"r²SCAN+rVV10": -2.7, "HSE06-D3(BJ)": -6.2, "rev-vdW-DF2": -1.2, "RPBE": -3.9}, "spread_in_decades": 5.0}, {"celsius": 600, "log10_per_second": {"r²SCAN+rVV10": 0.1, "HSE06-D3(BJ)": -1.9, "rev-vdW-DF2": 1.0, "RPBE": -0.6}, "spread_in_decades": 2.9}]}, {"of": "From the path's start over the saddle. The molecule can desorb instead, so this doesn't rank gases by how readily they react.", "rates": [{"celsius": 25, "log10_per_second": {"r²SCAN+rVV10": -0.4, "HSE06-D3(BJ)": -6.2, "rev-vdW-DF2": 2.5, "RPBE": null}, "spread_in_decades": 8.7}, {"celsius": 250, "log10_per_second": {"r²SCAN+rVV10": 5.3, "HSE06-D3(BJ)": 2.0, "rev-vdW-DF2": 6.9, "RPBE": null}, "spread_in_decades": 4.9}]}, {"of": "Backwards from the path's end over the saddle.", "rates": [{"celsius": 25, "log10_per_second": {"r²SCAN+rVV10": -72.1, "HSE06-D3(BJ)": -77.7, "rev-vdW-DF2": -65.7, "RPBE": -64.5}, "spread_in_decades": 12.0}, {"celsius": 250, "log10_per_second": {"r²SCAN+rVV10": -35.6, "HSE06-D3(BJ)": -38.8, "rev-vdW-DF2": -31.9, "RPBE": -31.2}, "spread_in_decades": 6.9}, {"celsius": 600, "log10_per_second": {"r²SCAN+rVV10": -16.1, "HSE06-D3(BJ)": -18.0, "rev-vdW-DF2": -13.9, "RPBE": -13.5}, "spread_in_decades": 4.1}]}]}, "states": {"about": "All of these are r²SCAN+rVV10's, unless a key names another method. An atom's number is its place in the cell, and a bonded neighbour is any atom within about 1.3 times the sum of the covalent radii, which at a saddle can be a mere contact. Energies count from the surface before the step, with any arriving gas far away. An imaginary wavenumber is from DFT's curvature along a direction that the optimiser's model gave, so its size is a lower limit. Stiff vibrations are the harmonic ones above 1300 cm⁻¹, of the atoms around the reacting bonds alone. Bader's charges are left out where their basins were doubtful, and on a slab with covalent bonds between like atoms, where their signs can mislead. Löwdin's are on another scale, and are too positive by the electrons that their orbitals miss, as their mean shows. Atoms' moments are Hirshfeld's. A slab's gap and edges are those of the whole thin slab at its k-points, surface states and underside included, so they aren't the material's own. Those points omit Γ, so they can overstate even the slab's gap, and serve only to compare states. Where a molecule has no bound empty level, its LUMO is a state of its box. The dipole is the whole cell's, and is positive where its positive end is on top.", "in_order": [{"state": "the surface before the step", "is": "a minimum", "lengths_Å": {"Si46–H64": 1.49}, "stiff_vibrations_per_cm": [2146, 2150], "bonded_neighbours_Å": {"Si46": "H64 1.49, Si45 2.34, Si37 2.35, Si43 2.35", "H64": "Si46 1.49"}, "loewdin_charges_e": {"Si46": 0.15, "H64": -0.05, "mean of all atoms": 0.04}, "gap_eV": {"r²SCAN+rVV10": 1.42, "HSE06-D3(BJ)": 1.85}, "band_edges_from_the_vacuum_eV": {"r²SCAN+rVV10": {"highest_filled": -5.04, "lowest_empty": -3.62}, "HSE06-D3(BJ)": {"highest_filled": -5.27, "lowest_empty": -3.42}}, "dipole_e_Å": 0.0}, {"state": "the arriving gas", "is": "a molecule of H₂O₂", "lengths_Å": {"O73–O74": 1.45}, "stiff_vibrations_per_cm": [1335, 1441, 3755, 3759], "bonded_neighbours_Å": {"O73": "H75 0.97, O74 1.45", "O74": "H76 0.97, O73 1.45"}, "loewdin_charges_e": {"O73": -0.36, "O74": -0.36, "mean of all atoms": 0.04}, "homo_lumo_gap_eV": {"r²SCAN+rVV10": 5.96, "HSE06-D3(BJ)": 7.36}}, {"state": "the path's start", "is": "a minimum", "energy_eV": -0.18, "lengths_Å": {"O73–O74": 1.45, "Si46–O73": 3.79, "H64–O74": 2.62, "Si46–H64": 1.49}, "stiff_vibrations_per_cm": [1345, 1422, 2139, 2194, 3643, 3747], "bonded_neighbours_Å": {"Si46": "H64 1.49, Si37 2.34, Si43 2.35, Si45 2.35", "H64": "Si46 1.49", "O73": "H75 0.97, O74 1.45", "O74": "H76 0.97, O73 1.45"}, "loewdin_charges_e": {"Si46": 0.16, "H64": -0.02, "O73": -0.35, "O74": -0.36, "mean of all atoms": 0.04}, "gap_eV": {"r²SCAN+rVV10": 1.42, "HSE06-D3(BJ)": 1.85}, "dipole_e_Å": 0.09}, {"state": "the saddle", "is": "a saddle", "energy_eV": 0.71, "lengths_Å": {"O73–O74": 1.84, "Si46–O73": 3.67, "H64–O74": 2.96, "Si46–H64": 1.49}, "imaginary_wavenumber_per_cm": 1159, "stiff_vibrations_per_cm": [1359, 2175, 3754, 3790], "bonded_neighbours_Å": {"Si46": "H64 1.49, Si45 2.35, Si43 2.35, Si37 2.35", "H64": "Si46 1.49", "O73": "H75 0.97, H70 1.21", "O74": "H76 0.97"}, "loewdin_charges_e": {"Si46": 0.17, "H64": -0.01, "O73": -0.47, "O74": -0.54, "mean of all atoms": 0.04}, "moments_muB": {"cell": 0.0, "O74": 0.24}, "gap_eV": {"r²SCAN+rVV10": 1.07, "HSE06-D3(BJ)": 1.53}, "dipole_e_Å": -0.24, "other_bonds_since_the_reactants": "H70–O73 formed"}, {"state": "the path's end", "is": "a minimum", "energy_eV": -4.5, "lengths_Å": {"O73–O74": 2.87, "Si46–O73": 4.16, "H64–O74": 2.84, "Si46–H64": 1.49}, "stiff_vibrations_per_cm": [1650, 2169, 3660, 3816, 3871], "bonded_neighbours_Å": {"Si46": "H64 1.49, Si37 2.34, Si45 2.35, Si43 2.35", "H64": "Si46 1.49", "O73": "H70 0.96, Si52 1.68", "O74": "H76 0.96, H75 0.97"}, "loewdin_charges_e": {"Si46": 0.16, "H64": -0.04, "O73": -0.73, "O74": -0.74, "mean of all atoms": 0.04}, "gap_eV": {"r²SCAN+rVV10": 1.41, "HSE06-D3(BJ)": 1.84}, "dipole_e_Å": 0.0, "other_bonds_since_the_reactants": "Si52–O73, H70–O73 and O74–H75 formed, and Si52–H70 and O73–H75 parted"}]}, "structures": {"about": "Positions in Å of the reacting groups and the atoms that hold them, with the vacuum along +z. The minima and saddles are r²SCAN+rVV10's. The slab is periodic in its plane, so two bonded atoms may be printed a cell apart.", "the path's start": "Si37 5.77 5.55 13.76; Si43 1.93 5.55 13.77; Si45 3.85 2.23 13.80; Si46 3.85 4.45 14.55; Si52 0.00 4.44 14.53; H64 3.87 4.50 16.03; H70 0.00 4.43 16.03; O73 2.19 3.12 17.68; O74 3.50 2.49 17.68; H75 1.71 2.54 17.07; H76 3.49 2.06 18.54", "the saddle": "Si37 5.75 5.54 13.77; Si43 1.94 5.55 13.76; Si45 3.84 2.23 13.78; Si46 3.84 4.44 14.56; Si52 0.00 4.44 14.44; H64 3.84 4.45 16.05; H70 0.23 4.41 16.13; O73 1.06 4.00 16.92; O74 2.16 3.52 18.31; H75 0.90 3.05 16.84; H76 1.71 4.10 18.94", "the path's end": "Si37 5.77 5.55 13.76; Si43 1.93 5.55 13.78; Si45 3.84 2.22 13.78; Si46 3.86 4.44 14.54; Si52 0.00 4.44 14.53; H64 3.88 4.46 16.03; H70 -0.78 4.27 16.65; O73 0.04 4.50 16.21; O74 2.05 3.17 17.77; H75 1.42 3.69 17.26; H76 2.49 3.81 18.34"}, "notes_on_the_results": {"doubts": ["By the path's end, Si52–H70 and O73–H75 parted too. The search didn't ask for that, and the energies include it."]}, "run_times": ["search for the step's paths with the learned potential PET-MAD and D3(BJ), 2 runs (76 atoms): 2,286 to 4,864 s each on 16 vCPUs (AMD EPYC).", "starts for a second search with the learned potential PET-MAD and D3(BJ), 2 runs (76 atoms): 166 to 249 s each on 8 vCPUs (AMD EPYC, Intel Xeon).", "searches for saddles and their ends with a learned potential, and not DFT, 2 runs (76 atoms): 155 to 196 s each on one shared H100.", "search for the lowest product with the learned potential PET-MAD and D3(BJ) (76 atoms): 159 s on 16 vCPUs (AMD EPYC).", "r²SCAN+rVV10 relaxation, with the learned potential PET-MAD choosing the steps, 10 runs (72 to 76 atoms): 26 to 86 s each on 16 vCPUs (AMD EPYC, Intel Xeon).", "r²SCAN+rVV10 single point, with a search for lower electronic states, 19 runs (72 to 76 atoms): 43 to 325 s each on 16 vCPUs (AMD EPYC, Intel Xeon).", "r²SCAN+rVV10 relaxation of a molecule in the DFT code, with the learned potential PET-MAD choosing the steps, 2 runs (3 to 4 atoms): 22 to 34 s each on 8 vCPUs (AMD EPYC, Intel Xeon).", "r²SCAN+rVV10 single point of a molecule in the DFT code, with a search for lower electronic states, 4 runs (3 to 4 atoms): 22 to 24 s each on 8 vCPUs (AMD EPYC).", "first guesses at the step's saddles with the learned potential PET-MAD and D3(BJ) (76 atoms): 180 s on 16 vCPUs (Intel Xeon).", "relaxations with a learned potential, and not DFT (73 atoms): 25 s on one shared H100.", "checks of the proposed structures with the learned potential PET-MAD and D3(BJ) (76 atoms): 17 s on 8 vCPUs (AMD EPYC).", "rev-vdW-DF2 single point of a molecule in the DFT code, with a search for lower electronic states, 2 runs (3 to 4 atoms): 14 to 17 s each on 8 vCPUs (AMD EPYC).", "RPBE single point of a molecule in the DFT code, with a search for lower electronic states, 2 runs (3 to 4 atoms): 11 s each on 8 vCPUs (AMD EPYC).", "HSE06-D3(BJ) single point of a molecule in the DFT code, with a search for lower electronic states, 2 runs (3 to 4 atoms): 16 to 21 s each on 8 vCPUs (AMD EPYC).", "ωB97M-V single point of a molecule in the DFT code, with a search for lower electronic states, 2 runs (3 to 4 atoms): 49 to 61 s each on 8 vCPUs (AMD EPYC).", "rev-vdW-DF2 single point, with a search for lower electronic states, 3 runs (72 to 73 atoms): 30 to 48 s each on 16 vCPUs (AMD EPYC).", "RPBE single point, with a search for lower electronic states, 3 runs (72 to 73 atoms): 24 to 43 s each on 16 vCPUs (AMD EPYC, Intel Xeon).", "HSE06-D3(BJ) single point, with a search for lower electronic states, 3 runs (72 to 73 atoms): 12 to 21 s each on one H200.", "ωB97M-V single point, with a search for lower electronic states, 2 runs (72 to 73 atoms): 30 to 31 s each on one H200.", "r²SCAN+rVV10 force constants by finite differences in the DFT code, 6 runs (72 to 76 atoms): 190 to 5,276 s each on 16 vCPUs (AMD EPYC, AMD EPYC 9755, Intel Xeon 6975P-C).", "r²SCAN+rVV10 force constants by finite differences in the DFT code, 2 runs (3 to 4 atoms): 55 to 80 s each on 8 vCPUs (AMD EPYC).", "single points on a second search's paths with the learned potential PET-MAD and D3(BJ) (76 atoms): 49 s on 4 vCPUs (AMD EPYC).", "r²SCAN+rVV10 search for saddles and their ends in the DFT code, with the learned potential PET-MAD choosing the steps, 2 runs (76 atoms): 918 to 3,232 s each on 16 vCPUs (AMD EPYC).", "rev-vdW-DF2 single points on 3 structures in the DFT code, with a search for lower electronic states (76 atoms): 118 s on 16 vCPUs (AMD EPYC).", "RPBE single points on 3 structures in the DFT code, with a search for lower electronic states (76 atoms): 86 s on 16 vCPUs (AMD EPYC).", "HSE06-D3(BJ) single points on 3 structures in the DFT code, with a search for lower electronic states (76 atoms): 39 s on one H200.", "r²SCAN+rVV10 single points on 3 structures in the DFT code, with a search for lower electronic states (76 atoms): 852 s on 16 vCPUs (Intel Xeon).", "search for open lines to the bond with the learned potential PET-MAD and D3(BJ) (76 atoms): 350 s on 16 vCPUs (Intel Xeon).", "r²SCAN+rVV10 search for a direct attack in the DFT code, with the learned potential PET-MAD choosing the steps, 2 runs (76 atoms): 277 to 1,139 s each on 16 vCPUs (AMD EPYC, Intel Xeon)."]}